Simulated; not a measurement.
{"series": "The electrode's outermost C site at interface 1, in a stack of amorphous HfO₂ between Ti₃AlC(001) electrodes, by what takes it", "what_changes": "what takes it", "about": "These values are gathered from the members' own records, and the series may have further members that aren't given here. A pair of members is compared in the methods that have both. The methods disagree on it if two put it in opposite orders, each by more than any stated margin, and it's otherwise too close to tell if one is within that margin. Signs are counted likewise. A percentage is null where the mean size is within the margin. Agreement between methods doesn't show that they're right.", "quantities": [{"quantity": "the formation energy at the electrode's Fermi level, with atoms from their elements, in eV", "methods_and_checks": ["Plane-wave PAW DFT, with waves that fade out about a cutoff of 510 eV and end at 561, a shifted 2×2×1 k-mesh and 0.2 eV of Gaussian smearing, extrapolated to none. The meta-GGA r²SCAN relaxed all the atoms, and so did the screened hybrid HSE06 for a defect that was put over 3.5 Å into the oxide. The other values, with the meta-GGA LAK's and the GGA PBEsol's, are single points on r²SCAN's structures. Each functional's last run had a search for lower electronic states, and a free spin unless a note says otherwise. A hybrid gives the oxide the widest gap of these, and is the least suited to the metal. Against 10 measured barriers for electrons, in stacks with stoichiometric interfaces, HSE06 was 1.34 eV off on average (42% of their size), mostly too low. That failed our check, as it did no better between like cases than predicting no change. Against 8 measured barriers for electrons, in stacks with oxidised interfaces, HSE06 was 0.80 eV off on average (25% of their size), mostly too low. That failed our check, as it did no better between like cases than predicting no change. A defect's shift of the barrier had the measured sign in 9 of 9 cases in HSE06, as a median over sites, though 7 of those medians were under 0.1 eV. No formation energy or size of a shift was checked. The cell is neutral, so any charge on the defect comes from the electrodes, whose Fermi level sets it. Every value is for this cell's 7.2 × 10¹³ defects per cm², with no correction to a lone defect. Inside the oxide that density favours smaller charges, lowers a positive defect's levels and raises a negative one's. No value has vibrations or temperature. The site lies 2.0 Å inside the electrode from interface 1, where C66 had six Ti."], "members": [{"member": "O", "note": "In r²SCAN and PBEsol the oxide's inner atoms hold a little charge at the Fermi level, in the tails of the electrode's states or in states of their own. With a free spin HSE06 makes a false magnet of this electrode (0.10 μB on its average atom), so its values here have no spin.", "HSE06": -2.86, "LAK": -3.31, "r²SCAN": -3.34, "PBEsol": -3.38}, {"member": "a vacancy", "note": "In r²SCAN and PBEsol the oxide's inner atoms hold a little charge at the Fermi level, in the tails of the electrode's states or in states of their own. With a free spin HSE06 makes a false magnet of this electrode (0.10 μB on its average atom), so its values here have no spin. In LAK and r²SCAN the spins of far atoms differ from the clean stack's, which adds noise to that energy.", "HSE06": 2.72, "LAK": 2.15, "r²SCAN": 2.51, "PBEsol": 2.57}], "agreement": {"margin": 0.05, "all methods": {"on_each_member's_sign": {"agree": 2, "disagree": 0}, "on_each_pair's_order": {"agree": 1, "disagree": 0}}, "LAK against HSE06": {"on_each_member's_sign": {"agree": 2, "disagree": 0}, "on_each_pair's_order": {"agree": 1, "disagree": 0}, "mean_difference": -0.51, "mean_absolute_difference_as_percent_of_the_mean_size": 18.3, "mean_absolute_difference_in_changes_between_members_as_percent_of_their_mean_size": 2.2}, "r²SCAN against HSE06": {"on_each_member's_sign": {"agree": 2, "disagree": 0}, "on_each_pair's_order": {"agree": 1, "disagree": 0}, "mean_difference": -0.345, "mean_absolute_difference_as_percent_of_the_mean_size": 12.4, "mean_absolute_difference_in_changes_between_members_as_percent_of_their_mean_size": 4.8}, "PBEsol against HSE06": {"on_each_member's_sign": {"agree": 2, "disagree": 0}, "on_each_pair's_order": {"agree": 1, "disagree": 0}, "mean_difference": -0.335, "mean_absolute_difference_as_percent_of_the_mean_size": 12.0, "mean_absolute_difference_in_changes_between_members_as_percent_of_their_mean_size": 6.6}}}, {"quantity": "the shift of the electron barrier at the nearer interface, in eV", "methods_and_checks": ["Plane-wave PAW DFT, with waves that fade out about a cutoff of 510 eV and end at 561, a shifted 2×2×1 k-mesh and 0.2 eV of Gaussian smearing, extrapolated to none. The meta-GGA r²SCAN relaxed all the atoms, and so did the screened hybrid HSE06 for a defect that was put over 3.5 Å into the oxide. The other values, with the meta-GGA LAK's and the GGA PBEsol's, are single points on r²SCAN's structures. Each functional's last run had a search for lower electronic states, and a free spin unless a note says otherwise. A hybrid gives the oxide the widest gap of these, and is the least suited to the metal. Against 10 measured barriers for electrons, in stacks with stoichiometric interfaces, HSE06 was 1.34 eV off on average (42% of their size), mostly too low. That failed our check, as it did no better between like cases than predicting no change. Against 8 measured barriers for electrons, in stacks with oxidised interfaces, HSE06 was 0.80 eV off on average (25% of their size), mostly too low. That failed our check, as it did no better between like cases than predicting no change. A defect's shift of the barrier had the measured sign in 9 of 9 cases in HSE06, as a median over sites, though 7 of those medians were under 0.1 eV. No formation energy or size of a shift was checked. The cell is neutral, so any charge on the defect comes from the electrodes, whose Fermi level sets it. Every value is for this cell's 7.2 × 10¹³ defects per cm², with no correction to a lone defect. Inside the oxide that density favours smaller charges, lowers a positive defect's levels and raises a negative one's. No value has vibrations or temperature. The site lies 2.0 Å inside the electrode from interface 1, where C66 had six Ti."], "members": [{"member": "O", "note": "In r²SCAN and PBEsol the oxide's inner atoms hold a little charge at the Fermi level, in the tails of the electrode's states or in states of their own. With a free spin HSE06 makes a false magnet of this electrode (0.10 μB on its average atom), so its values here have no spin.", "HSE06": -0.01, "LAK": 0.0, "r²SCAN": -0.01, "PBEsol": -0.01}, {"member": "a vacancy", "note": "In r²SCAN and PBEsol the oxide's inner atoms hold a little charge at the Fermi level, in the tails of the electrode's states or in states of their own. With a free spin HSE06 makes a false magnet of this electrode (0.10 μB on its average atom), so its values here have no spin. In LAK and r²SCAN the spins of far atoms differ from the clean stack's, which adds noise to that energy.", "HSE06": 0.02, "LAK": 0.0, "r²SCAN": 0.01, "PBEsol": 0.0}], "agreement": {"margin": 0.02, "all methods": {"on_each_member's_sign": {"agree": 0, "disagree": 0, "too_close_to_tell": 2}, "on_each_pair's_order": {"agree": 0, "disagree": 0, "too_close_to_tell": 1}}, "LAK against HSE06": {"on_each_member's_sign": {"agree": 0, "disagree": 0, "too_close_to_tell": 2}, "on_each_pair's_order": {"agree": 0, "disagree": 0, "too_close_to_tell": 1}, "mean_difference": -0.005, "mean_absolute_difference_as_percent_of_the_mean_size": null, "mean_absolute_difference_in_changes_between_members_as_percent_of_their_mean_size": 100.0}, "r²SCAN against HSE06": {"on_each_member's_sign": {"agree": 0, "disagree": 0, "too_close_to_tell": 2}, "on_each_pair's_order": {"agree": 0, "disagree": 0, "too_close_to_tell": 1}, "mean_difference": -0.005, "mean_absolute_difference_as_percent_of_the_mean_size": null, "mean_absolute_difference_in_changes_between_members_as_percent_of_their_mean_size": 33.3}, "PBEsol against HSE06": {"on_each_member's_sign": {"agree": 0, "disagree": 0, "too_close_to_tell": 2}, "on_each_pair's_order": {"agree": 0, "disagree": 0, "too_close_to_tell": 1}, "mean_difference": -0.01, "mean_absolute_difference_as_percent_of_the_mean_size": null, "mean_absolute_difference_in_changes_between_members_as_percent_of_their_mean_size": 66.7}}}]}